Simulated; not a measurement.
{"series": "Loss of Cl from MCl6 as a radical, in the gas", "what_changes": "the central atom, M", "about": "These values are gathered from the members' own records, and the series may have further members that aren't given here. A pair of members is compared in the methods that have both. The methods disagree on it if two put it in opposite orders, each by more than any stated margin, and it's otherwise too close to tell if one is within that margin. Signs are counted likewise. A percentage is null where the mean size is within the margin. Agreement between methods doesn't show that they're right.", "quantities": [{"quantity": "the reaction's enthalpy at 298 K, in kJ/mol", "methods_and_checks": ["Single points, in Gaussian bases, on PBE0-D3(BJ) structures, with shared vibrational and spin–orbit terms. CCSD(T) is in a triple-zeta basis, with MP2's correction to quadruple zeta. A member may never have been made. The check that follows covers only the members that are marked as within it. On 30 measured transition metals' bond enthalpies (nearly all to F, Cl or methyl, and none of them to Zr or Hf), ωB97M-V is off by a mean of 18 kJ/mol (4.8%), and passes the marks that were set beforehand."], "members": [{"member": "MoCl6", "note": "It's within the check.", "ωB97M-V": 90.9, "PBE0-D3(BJ)": 128.3, "r²SCAN-D4": 167.5, "ωB97M(2)": 128.6, "CCSD(T)": 112.0}, {"member": "WCl6", "note": "It's within the check. WCl5 has a degenerate ground state, whose spin–orbit lowering (about 13 kJ/mol to first order) is treated only roughly, and may be missed in part or wholly. Every method shares that error.", "ωB97M-V": 183.1, "PBE0-D3(BJ)": 213.6, "r²SCAN-D4": 241.0, "ωB97M(2)": 205.3, "CCSD(T)": 196.3}, {"member": "ReCl6", "note": "It's within the check. ReCl6 has a degenerate ground state, whose spin–orbit lowering (about 14 kJ/mol to first order) is treated only roughly, and may be missed in part or wholly. Every method shares that error. The DFT code warned of ReCl6 in CCSD(T) (reference not lowest), so that method's value is less sure.", "ωB97M-V": 94.2, "PBE0-D3(BJ)": 129.5, "r²SCAN-D4": 168.2, "ωB97M(2)": 124.3, "CCSD(T)": 109.7}], "agreement": {"margin": 4.0, "all methods": {"on_each_member's_sign": {"agree": 3, "disagree": 0}, "on_each_pair's_order": {"agree": 2, "disagree": 0, "too_close_to_tell": 1}}, "PBE0-D3(BJ) against ωB97M-V": {"on_each_member's_sign": {"agree": 3, "disagree": 0}, "on_each_pair's_order": {"agree": 2, "disagree": 0, "too_close_to_tell": 1}, "mean_difference": 34.4, "mean_absolute_difference_as_percent_of_the_mean_size": 28.0, "mean_absolute_difference_in_changes_between_members_as_percent_of_their_mean_size": 7.5}, "r²SCAN-D4 against ωB97M-V": {"on_each_member's_sign": {"agree": 3, "disagree": 0}, "on_each_pair's_order": {"agree": 2, "disagree": 0, "too_close_to_tell": 1}, "mean_difference": 69.5, "mean_absolute_difference_as_percent_of_the_mean_size": 56.6, "mean_absolute_difference_in_changes_between_members_as_percent_of_their_mean_size": 20.3}, "ωB97M(2) against ωB97M-V": {"on_each_member's_sign": {"agree": 3, "disagree": 0}, "on_each_pair's_order": {"agree": 2, "disagree": 0, "too_close_to_tell": 1}, "mean_difference": 30.0, "mean_absolute_difference_as_percent_of_the_mean_size": 24.4, "mean_absolute_difference_in_changes_between_members_as_percent_of_their_mean_size": 16.8}, "CCSD(T) against ωB97M-V": {"on_each_member's_sign": {"agree": 3, "disagree": 0}, "on_each_pair's_order": {"agree": 2, "disagree": 0, "too_close_to_tell": 1}, "mean_difference": 16.6, "mean_absolute_difference_as_percent_of_the_mean_size": 13.5, "mean_absolute_difference_in_changes_between_members_as_percent_of_their_mean_size": 8.6}}}, {"quantity": "the length of the bond that breaks, in Å", "methods_and_checks": ["Relaxed in PBE0-D3(BJ), in the DFT code. On 33 measured gas-phase bond lengths, PBE0-D3(BJ) is off by a mean of 0.009 Å (0.5%), and passes the marks that were set beforehand."], "members": [{"member": "MoCl6", "PBE0-D3(BJ)": 2.279}, {"member": "WCl6", "PBE0-D3(BJ)": 2.283}, {"member": "ReCl6", "PBE0-D3(BJ)": 2.269}]}]}